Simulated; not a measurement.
{"formula": "Hf6ZnSn2", "space_group": "P-62m", "property": "plasma frequency and Fermi velocity", "method": {"name": "r²SCAN", "program": "The DFT code and BoltzTraP2 26.3.1", "known_error": "In our tests on 28 metals, its plasma frequencies missed the measured ones by 13% in the median and were mostly too high, most of all in the magnets Fe and FeSn, at 1.7 and 2.6 times the measured."}, "notes": ["BoltzTraP2 interpolated the bands from 120 irreducible k-points. The sums over the Fermi surface are at 300 K, without spin–orbit coupling. The plasma frequency is Drude's, unscreened. All electrons are taken to have one mean free path λ, which isn't calculated. Correlations that make electrons heavier are left out."], "values": {"plasma_frequency_eV": 3.15, "rms_fermi_velocity_1e5_m_per_s": 3.41, "resistivity_times_mean_free_path_1e-16_ohm_m2": 17.5, "lowest_plasma_frequency_eV": 1.9, "highest_plasma_frequency_eV": 4.75, "resistivity_times_mean_free_path_along_best_axis_1e-16_ohm_m2": 7.76, "resistivity_times_mean_free_path_along_worst_axis_1e-16_ohm_m2": 46.7}, "structure": {"cell": {"a": 7.669, "c": 3.75}, "sites": [["Hf", "3f", 0.3969, 0, 0], ["Hf", "3g", 0.7535, 0, 0.5], ["Zn", "1a", 0, 0, 0], ["Sn", "2d", "1/3", "2/3", 0.5]], "relaxed_in": "r²SCAN", "starting_structure": "a calculated one from the Alexandria database"}, "ground_state": {"method": "r²SCAN", "program": "dft", "energy_above_hull_meV_per_atom": 0, "magnetic_order": "none"}, "notes_on_the_results": {"notes": ["The plasma frequency is 1.90 eV in the ab plane and 4.75 along c, with a root mean square of 3.15. On their own k-mesh, these sums have 0.69 states per eV and atom at the Fermi level.", "The resistivity times λ is 46.7 × 10⁻¹⁶ Ω m² in the ab plane and 7.76 along c, with a harmonic mean of 17.5."]}, "run_times": {"this_property": ["r²SCAN single point with band energies (9 atoms, 275 k-points, bands at 49 k-points): 27 s on 4 vCPUs (AMD EPYC).", "r²SCAN single point with band energies, 2 runs (9 atoms, 275 k-points): 14 s (bands at 120 k-points) and 39 s (bands at 320 k-points) on 16 vCPUs (AMD EPYC).", "BoltzTraP2, band interpolation and Boltzmann transport, 2 runs (9 atoms, 7 bands): 2 s (49 irreducible k-points) and 3 s (120 irreducible k-points) on 4 vCPUs (AMD EPYC).", "Together these used 16 vCPU-minutes."]}}